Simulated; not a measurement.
{"formula": "FrNa2NbO4", "space_group": "I-42m", "property": "relaxed structure and formation energy", "method": {"name": "r²SCAN", "program": "dft", "known_error": "On oxides and halides in our tests, it missed measured formation enthalpies by 0.07 eV per atom and volumes by 1% on average."}, "notes": ["A learned potential took the relaxation's first steps, and DFT finished it. No distortion of lower symmetry was looked for, except any that an order of spins or orbitals brings, so the crystal may be unstable against one.", "The values with spin–orbit coupling rest on a further run, with no atom moved. All the others leave it out.", "The hull is built from a list of measured and predicted phases of these elements, in the same method. Most of those were relaxed by a learned potential and then loosely by DFT, which in a few left the potential's cell as it was.", "Our list of phases has no other structure of this formula, so none was compared.", "Nearly all the compounds of Fr from which the hull is built are copies of like elements' compounds, so a missing competing phase is likelier than usual.", "Francium has no stable isotope, so this crystal is radioactive.", "In a wide-gap oxide of Ti, V, Nb, Ta, Mo or W, the gap in r²SCAN is typically 0 to 15% below the measured edge of absorption, by our tests.", "With spin–orbit coupling a gap in r²SCAN is usually too narrow, so it needn't be nearer the real one than the gap without."], "values": {"formation_energy_eV_per_atom": -2.336, "energy_above_hull_meV_per_atom": 58, "band_gap_eV": 4.11, "gap_is_direct": true, "least_direct_gap_eV": 4.11, "density_g_per_cm3": 4.78, "volume_Å3_per_atom": 18.5, "magnetic_order": "none", "formation_energy_with_spin_orbit_eV_per_atom": -2.338, "band_gap_with_spin_orbit_eV": 3.91, "least_direct_gap_with_spin_orbit_eV": 3.91, "dimensions_of_bonding": 3, "is_polar": false, "nearest_neighbours_Å": {"Nb–O": 1.86, "Na–O": 2.42, "Fr–O": 2.99}, "neighbours": {"Fr": "8 O (4 at 2.99 and 4 at 3.30 Å) [distorted FrO₈ triangular dodecahedron]", "Na": "4 O at 2.42 Å [NaO₄, with angles of 98 and 135°]", "Nb": "4 O at 1.86 Å [NbO₄ tetrahedron]", "O": "1 Nb at 1.86 Å, 2 Na at 2.42 Å and 2 Fr at 2.99 and 3.30 Å"}, "shortest_distances_of_other_pairs_Å": {"Fr–Na": 3.64, "Na–Nb": 3.64}, "lowest_mixture_of_other_formulas": [{"formula": "Na3NbO4", "space_group": "C2/m", "share_of_atoms": 0.667, "formation_energy_eV_per_atom": -2.438, "structure_is_from": "the Materials Project"}, {"formula": "Fr3NbO4", "space_group": "Pnma", "share_of_atoms": 0.333, "formation_energy_eV_per_atom": -2.307, "structure_is_by_analogy": true}], "energy_above_that_mixture_meV_per_atom": 58}, "structure": {"cell": {"a": 6.049, "c": 8.089}, "sites": [["Fr", "2a", 0, 0, 0], ["Na", "4d", 0, 0.5, 0.25], ["Nb", "2b", 0, 0, 0.5], ["O", "8i", 0.1747, 0.1747, 0.3636]], "relaxed_in": "r²SCAN", "before_relaxation": {"source": "a guess, made by putting other elements into another crystal's structure, with its cell estimated from like compounds, by learned potentials and a fit to DFT's volumes", "space_group": "I-42m", "cell": {"a": 6.026, "c": 8.059}, "sites": [["Fr", "2a", 0, 0, 0], ["Na", "4d", 0, 0.5, 0.25], ["Nb", "2b", 0, 0, 0.5], ["O", "8i", 0.1771, 0.1771, 0.3622]]}}, "notes_on_the_results": {"notes": ["Through its 4 O, Na shares corners with 4 Na (Na–O–Na 125°) and 4 Nb. Through its 4 O, Nb shares corners with 8 Na. That count leaves out Fr.", "The formation energy is relative to bcc Fr (a calculated form, as the solid has never been made), bcc Na, bcc Nb and O₂ molecules.", "The relaxed crystal is itself among the listed phases, one built by analogy with a form of CsNa₂NbO₄.", "No moments survive from a start with parallel spins.", "The band gap is direct, at Γ."]}, "run_times": {"relaxation_and_ground_state": ["The learned potential PET-MAD, first guess at the structure, which DFT may not use (8 atoms): 9 s on 4 vCPUs (AMD EPYC).", "r²SCAN single point, 3 runs (8 atoms): from 7 s (75 k-points) to 23 s (75 k-points, spin-polarised) on 4 vCPUs (Intel Xeon), summing to 44 s.", "r²SCAN relaxation (8 atoms, 75 k-points, 5 steps): 35 s on 4 vCPUs (Intel Xeon).", "r²SCAN single point with band energies, 2 runs (8 atoms, 75 k-points): 7 s (bands at 3 k-points) and 18 s (bands at 59 k-points) on 4 vCPUs (Intel Xeon).", "r²SCAN+SOC single point with band energies (8 atoms, 75 k-points, bands at 9 k-points): 37 s on 4 vCPUs (Intel Xeon).", "r²SCAN+SOC single point with band energies (8 atoms, 75 k-points, with a search for the band edges over many further k-points): 12 s on 16 vCPUs (AMD EPYC).", "Together these used 13 vCPU-minutes."]}}